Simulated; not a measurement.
{"formula": "CoFeF4", "space_group": "Pnc2", "property": "band gap and magnetic moments under pressure", "method": {"name": "r²SCAN+U (U = 2.3 eV on Co and 2.5 eV on Fe), from cells of slightly less and more volume with the shape and atoms relaxed, at 0 K", "program": "dft", "known_error": "In our tests of r²SCAN on nine mostly stiff crystals without moments, the gap's dE/d ln V was on average 1.0 eV from the measured one and its dE/dP 7 meV per GPa, though a soft crystal's error per GPa can be many times that, and those tests say nothing of a magnet's slopes."}, "notes": ["The remaining notes are on the crystal's structure and ground state.", "In our tests on five chlorides and bromides, the gap in r²SCAN with a U was up to 1.5 eV too narrow. We have tested no fluoride, whose gap may be several eV too narrow.", "r²SCAN+U can choose the wrong magnetic order, or give one to a crystal that really has none."], "caution": "Some of these results are doubtful; see the notes after them.", "values": {"gap_slope_with_pressure_meV_per_GPa": -12.1, "gap_slope_with_log_volume_eV": 1.24, "least_direct_gap_slope_with_log_volume_eV": 1.24, "log_moment_slope_with_log_volume": 0.05, "hydrostatic_bulk_modulus_GPa": 102}, "structure": {"cell": {"a": 5.374, "b": 4.664, "c": 5.694}, "sites": [["Co", "2a", 0, 0, 0], ["Fe", "2b", 0.5, 0, 0.3009], ["F", "4c", 0.1635, 0.2331, 0.2651], ["F", "4c", 0.329, 0.7258, 0.5271]], "relaxed_in": "r²SCAN+U (U = 2.3 eV on Co and 2.5 eV on Fe)", "starting_structure": "a calculated one from the Alexandria database"}, "ground_state": {"method": "r²SCAN+U", "program": "dft", "energy_above_hull_meV_per_atom": 21, "band_gap_eV": 2.67, "magnetic_order": "antiferromagnetic"}, "notes_on_the_results": {"notes": ["With 2% less and more volume (steps of 0.02 in ln V), and the shape and atoms relaxed, in the same magnetic order, the pressure changes by +2.12 and −1.97 GPa, which is a bulk modulus of 102 GPa. Each 1% of volume changes a by 0.21%, b by 0.55% and c by 0.24%.", "The r²SCAN+U gap changes by −26 meV when squeezed and by +24 meV when stretched, so dE/d ln V is 1.24 eV and dE/dP is −12.1 meV per GPa.", "The gap stays direct, so the least direct gap has nearly the same slope.", "The integral of the spin density's size, which is 1.13 μB per atom, changes by −0.10% when squeezed and by +0.09% when stretched, so d ln m/d ln V is 0.05.", "Its elastic constants didn't settle whether the structure is mechanically stable, and these results are for it with its symmetry kept.", "The remaining notes are on the crystal's structure and ground state.", "Another structure of this formula, one built by analogy with a form of NaMnF₄, in space group P2_1/c, lies 20 meV per atom below the crystal."]}, "run_times": {"this_property": ["r²SCAN+U relaxation in a fixed cell, 6 runs (12 atoms, 256 k-points, spin-polarised): from 42 s (2 steps) to 90 s (4 steps) on 16 vCPUs (Intel Xeon), summing to 6.8 min.", "r²SCAN+U single point with band energies, 3 runs (12 atoms, 256 k-points, spin-polarised): from 23 s (bands at 46 k-points) to 35 s (bands at 70 k-points) on 16 vCPUs (Intel Xeon), summing to 92 s.", "Together these used 2.2 vCPU-hours."]}}